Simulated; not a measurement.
{"formula": "UBrCl2", "space_group": "Cmcm", "property": "orbital make-up of the electronic states", "method": {"name": "r²SCAN+rVV10, with Löwdin's projections of the states", "program": "our DFT code", "known_error": "In our tests on 61 crystals, our DFT code and VASP agreed within 0.05 eV on a centre and 1 point on a share nine times in ten, but another choice of orbitals often changes a share by 10 to 60% of itself, and typically moves a centre by 0.1 eV, or by 0.3 for an early metal's d and 0.7 for a metal's p."}, "notes": ["Our DFT code projects the states on free atoms' orbitals, made orthogonal by Löwdin's method, and our own script averages over energy, so counts and shares are approximate.", "A shell's centre is the mean energy of the middle 80% of its filled states, over all its element's atoms, and its marks are the means around their 10% and 90% points. Its count includes its share of the bonds, so a formally empty shell has one too.", "Energies are from the valence-band top, and states are counted down to −12 eV, or −17 for U 6d, Br 4p and Cl 3p. A shell may have gaps between its marks, so its centre is a mean and needn't be a level. Weight in a distant band can pull a mark far out, and the centre too.", "In reality the 5f states of U are much changed by spin–orbit coupling and by correlation, which are left out, so their figures are only a rough guide.", "The shares of the highest filled and the lowest empty state are means over any states that are degenerate with them. Those within 0.3 eV can differ, since a flatter band nearby can outweigh that state.", "The rest of the states lies in shells that aren't named, such as most elements' outer s, or in no orbital, as between the atoms. Most metals' empty p shells aren't projected on, so their neighbours' counts and shares take in part of that weight.", "The d shell of U is wide enough to take in part of the neighbours' states, so its weight in the filled states can be too high.", "These states are calculated without spin–orbit coupling, which would split Br 4p.", "The remaining notes are on the crystal's structure and ground state.", "A partly filled 5f shell has several states in r²SCAN, and a calculation can end in one that is up to 0.1 eV per atom above the lowest, with another gap and another ranking of the magnetic orders.", "The ground state's moments on uranium are the spins alone, without the orbital moments that spin–orbit coupling brings. The real moments on uranium, and their order, may be quite different, or they may vanish.", "r²SCAN puts the filled 5f levels of uranium too high and the empty ones too low, so the real gap may be much wider than r²SCAN's, as it was by 1.5 to 2 eV in our tests of three dioxides.", "With spin–orbit coupling a gap in r²SCAN+rVV10 is usually too narrow, so it needn't be nearer the real one than the gap without.", "r²SCAN+rVV10 can choose the wrong magnetic order, or give one to a crystal that really has none."], "caution": "The crystal's structure or ground state is in some doubt; see the notes after the results.", "values": {"filled_shells": {"U 6d": {"electrons_per_atom": 1.7, "centre_eV": null, "lower_mark_eV": null, "upper_mark_eV": -3.7}, "U 5f": {"electrons_per_atom": 3.2, "centre_eV": -0.18, "lower_mark_eV": -2.3, "upper_mark_eV": 0.0}, "Br 4p": {"electrons_per_atom": 5.3, "centre_eV": -3.75, "lower_mark_eV": -5.4, "upper_mark_eV": -2.9}, "Cl 3p": {"electrons_per_atom": 5.3, "centre_eV": -4.81, "lower_mark_eV": -6.1, "upper_mark_eV": -3.4}}, "shares_within_0.3_eV_of_the_valence_band_top_percent": {"U 5f": 96, "Cl 3p": 2, "U 6d": 1, "Br 4p": 1}, "shares_within_0.3_eV_of_the_conduction_band_bottom_percent": {"U 5f": 87, "U 6d": 9, "Cl 3p": 1, "Br 4p": 1, "the rest": 2}, "shares_of_the_highest_filled_state_percent": {"U 5f": 93, "Br 4p": 4, "U 6d": 1, "Cl 3p": 1, "the rest": 1}, "shares_of_the_lowest_empty_state_percent": {"U 6d": 65, "U 5f": 19, "Cl 3p": 4, "Br 4p": 1, "the rest": 11}}, "structure": {"cell": {"a": 4.255, "b": 11.141, "c": 8.639}, "sites": [["U", "4c", 0, 0.2545, 0.25], ["Br", "4c", 0, 0.5623, 0.25], ["Cl", "8f", 0, 0.1478, 0.5613]], "relaxed_in": "r²SCAN+rVV10", "starting_structure": "a calculated one from the Alexandria database"}, "ground_state": {"method": "r²SCAN+rVV10", "program": "our DFT code", "energy_above_hull_meV_per_atom": 9, "magnetic_order": "antiferromagnetic"}, "notes_on_the_results": {"notes": ["Part of U 6d lies far down, among the s bands, which pull its lower mark down to −16.5 eV, and can pull its centre too, which comes out at −6.71 eV, so neither is given as a value.", "The remaining notes are on the crystal's structure and ground state.", "The crystal's relaxation moved far from the starting structure.", "The crystal's strongest bonds, judged by their lengths, formed layers before its relaxation, and now form a three-dimensional network.", "In its magnetic order, a distortion shifts atoms by up to 0.03 Å, which is averaged out in the structure that is given.", "The ground state's band edges weren't searched for again with spin–orbit coupling, so its gap with that may be too wide."]}, "run_times": {"this_property": ["Our DFT code, r²SCAN+rVV10 single point with density of states, with its SCF unconverged (32 atoms, 45 k-points, 240-point k-mesh for the density of states, spin-polarised): 5.1 min on 16 vCPUs (AMD EPYC).", "Our DFT code, r²SCAN+rVV10 single point with density of states (32 atoms, 45 k-points, 240-point k-mesh for the density of states, spin-polarised): 21 min on 32 vCPUs (Intel Xeon).", "Together these used 13 vCPU-hours."]}}